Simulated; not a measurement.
{"formula": "ScPt2Si3", "space_group": "C2/m", "property": "orbital make-up of the electronic states", "method": {"name": "r²SCAN, with Löwdin's projections of the states", "program": "our DFT code", "known_error": "In our tests on 61 crystals, our DFT code and VASP agreed within 0.05 eV on a centre and 1 point on a share nine times in ten, but another choice of orbitals often changes a share by 10 to 60% of itself, and typically moves a centre by 0.1 eV, or by 0.3 for an early metal's d and 0.7 for a metal's p."}, "notes": ["Our DFT code projects the states on free atoms' orbitals, made orthogonal by Löwdin's method, and our own script averages over energy, so counts and shares are approximate.", "A shell's centre is the mean energy of the middle 80% of its filled states, over all its element's atoms, and its marks are the means around their 10% and 90% points. Its count includes its share of the bonds, so a formally empty shell has one too.", "Energies are from the Fermi level, and states are counted down to −12 eV, or −17 for Sc 3d and Si 3p. A shell may have gaps between its marks, so its centre is a mean and needn't be a level. Weight in a distant band can pull a mark far out, and the centre too.", "Densities of states are of both spins, and are converged to about 5%, except beside narrow peaks and in dips. Those at the Fermi level are averaged over about 0.1 eV, so beside a steep edge they take in its tail.", "The rest of the states lies in shells that aren't named, such as most elements' outer s, or in no orbital, as between the atoms. Most metals' empty p shells aren't projected on, so their neighbours' counts and shares take in part of that weight.", "The d shell of Sc is wide enough to take in part of the neighbours' states, so its weight in the filled states and at the Fermi level can be too high.", "These states are calculated without spin–orbit coupling, which would split Pt 5d."], "structure": {"cell": {"a": 5.67, "b": 5.603, "c": 12.69, "beta": 102.82}, "sites": [["Sc", "4i", 0.1526, 0, 0.7956], ["Pt", "4g", 0, 0.2505, 0], ["Pt", "4i", 0.4153, 0, 0.304], ["Si", "4i", 0.3076, 0, 0.117], ["Si", "8j", 0.1719, 0.2167, 0.4074]], "relaxed_in": "r²SCAN", "starting_structure": "a calculated one from the Alexandria database"}, "values": {"filled_shells": {"Sc 3d": {"electrons_per_atom": 1.9, "centre_eV": -2.18, "lower_mark_eV": -6.9, "upper_mark_eV": -0.3}, "Pt 5d": {"electrons_per_atom": 8.9, "centre_eV": -4.88, "lower_mark_eV": -7.1, "upper_mark_eV": -2.5}, "Si 3p": {"electrons_per_atom": 2.9, "centre_eV": -4.35, "lower_mark_eV": -8.5, "upper_mark_eV": -0.9}}, "states_at_the_fermi_level_per_eV_per_atom": 0.39, "mean_states_per_eV_per_atom_in_ranges_from_the_fermi_level": {"−1.5 to 0 eV": 0.41, "−0.3 to 0 eV": 0.35, "0 to 0.3 eV": 0.41, "0 to 1.5 eV": 0.3}, "shares_at_the_fermi_level_percent": {"Si 3p": 31, "Pt 5d": 30, "Sc 3d": 28, "the rest": 11}, "states_at_the_fermi_level_per_eV_per_atom_of_its_element": {"Sc 3d": 0.64, "Pt 5d": 0.35, "Si 3p": 0.24}}, "ground_state": {"method": "r²SCAN", "program": "our DFT code", "energy_above_hull_meV_per_atom": 39, "magnetic_order": "none"}, "notes_on_the_results": {"notes": ["Within 1.5 eV of the Fermi level the density of states, per eV and atom and averaged over about 0.1 eV, is highest (0.47) at the lower end of that range. Within 1.5 eV of the Fermi level it is lowest (0.18) at +0.70 eV."]}, "run_times": {"this_property": ["Our DFT code, r²SCAN single point with density of states (12 atoms, 9×9×9 k-mesh, 17×17×17 k-mesh for the density of states): 83 s on 16 vCPUs (AMD EPYC)."]}}